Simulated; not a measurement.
{"formula": "BiInSe2", "space_group": "C2/m", "property": "Seebeck coefficient against doping and temperature", "of": {"carriers": "electrons"}, "method": {"name": "Boltzmann equation at a constant relaxation time, on HSE06's bands with spin–orbit coupling, as our own script fitted them to its levels and r²SCAN's", "program": "The DFT code and BoltzTraP2 26.3.1", "known_error": "In our tests on five undoped semimetals at 300 K, it had the wrong sign in two, and missed the measured coefficients by 8 to 79 μV/K, while it gave another, Fe₂VAl, a false gap of about 1 eV. In later tests with the DFT code on ScAs and WSi₂, whose bands overlap by over 1 eV, it had the right signs, and missed their small coefficients by up to 7 μV/K. Our only test on a doped crystal whose bands overlap by over 0.1 eV in r²SCAN was Cu₃SbSe₄, which is really a semiconductor, and there it missed measured coefficients by up to 370 μV/K."}, "notes": ["BoltzTraP2 interpolated the bands from 653 k-points that symmetry leaves distinct, and misses further points near the edges by about 1 meV.", "Each mass is that of one parabolic band with as many electrons and the same conductivity or Seebeck coefficient. Those are of the electrons alone, and count the undoped crystal's own among them.", "The values without an axis are for grains of all orientations side by side. In so low a symmetry the axes are the conductivity's principal ones, which are found anew at each doping and temperature.", "While one sign of carrier conducts, the coefficient depends on how the relaxation time changes with energy, and not on its length. The second set of values has scattering in proportion to the density of states, which in doped crystals missed measurements by more, nearly always falling short, and sometimes had the wrong sign. Among undoped semimetals it had the measured sign in CoSi, NbP, NbAs, TaAs and ScAs, but on r²SCAN's bands not in Fe₂VAl.", "Doping only moves the Fermi level in the static crystal's bands, which is crude at 10²¹ per cm³. Phonon drag and polarons are left out, and whether the crystal can be so doped or so heated isn't calculated."], "caution": "Some of these results are doubtful; see the notes after them.", "structure": {"cell": {"a": 17.454, "b": 4.116, "c": 6.714, "beta": 90.51}, "sites": [["Bi", "4i", 0.247, 0, 0.6695], ["In", "2a", 0, 0, 0], ["In", "2d", 0, 0.5, 0.5], ["Se", "4i", 0.0865, 0, 0.6612], ["Se", "4i", 0.4141, 0, 0.8302]], "relaxed_in": "r²SCAN+rVV10", "starting_structure": "a calculated one from the Alexandria database"}, "values": {"net_doping_per_cm3": [1e+18, 1e+19, 1e+20, 1e+21], "seebeck_coefficient_microvolt_per_K": {"300 K": [21, 20, -3, -14], "600 K": [29, 27, -6, -29], "900 K": [26, 24, -8, -42]}, "seebeck_coefficient_with_scattering_by_density_of_states_microvolt_per_K": {"300 K": [-16, -17, -22, 12], "600 K": [-28, -28, -24, 26], "900 K": [-27, -27, -21, 33]}, "seebeck_coefficient_by_axis_microvolt_per_K": {"best conducting": {"300 K": [63, 64, -24, -8], "600 K": [100, 101, -47, -15], "900 K": [114, 114, -67, -22]}, "second": {"300 K": [-30, -30, 50, -20], "600 K": [-55, -54, 79, -43], "900 K": [-74, -73, 89, -60]}, "third": {"300 K": [-4, -4, -11, -27], "600 K": [-16, -16, -24, -57], "900 K": [-33, -33, -40, -81]}}, "conductivity_over_relaxation_time_1e18_per_ohm_m_s": {"300 K": [19, 19, 17, 60], "600 K": [20, 20, 19, 59], "900 K": [22, 22, 21, 56]}, "conductivity_over_relaxation_time_by_axis_1e18_per_ohm_m_s": {"best conducting": {"300 K": [30, 28, 31, 99], "600 K": [31, 29, 32, 96], "900 K": [34, 32, 34, 91]}, "second": {"300 K": [22, 22, 13, 60], "600 K": [24, 24, 17, 58], "900 K": [26, 27, 23, 56]}, "third": {"300 K": [5.5, 5.5, 6.0, 21], "600 K": [5.6, 5.7, 6.3, 22], "900 K": [5.9, 6.0, 6.7, 22]}}, "undoped_seebeck_coefficient_microvolt_per_K": {"300 K": 21, "600 K": 29, "900 K": 27}, "undoped_seebeck_coefficient_with_scattering_by_density_of_states_microvolt_per_K": {"300 K": -16, "600 K": -28, "900 K": -27}, "undoped_seebeck_coefficient_by_axis_microvolt_per_K": {"best conducting": {"300 K": 62, "600 K": 100, "900 K": 114}, "second": {"300 K": -30, "600 K": -55, "900 K": -74}, "third": {"300 K": -4, "600 K": -16, "900 K": -33}}, "undoped_conductivity_over_relaxation_time_1e18_per_ohm_m_s": {"300 K": 19, "600 K": 20, "900 K": 22}, "undoped_conductivity_over_relaxation_time_by_axis_1e18_per_ohm_m_s": {"best conducting": {"300 K": 30, "600 K": 31, "900 K": 34}, "second": {"300 K": 22, "600 K": 23, "900 K": 26}, "third": {"300 K": 5.5, "600 K": 5.6, "900 K": 5.9}}, "undoped_carriers_of_each_sign_per_cm3": {"300 K": 6.2e+19, "600 K": 7.4e+19, "900 K": 9.2e+19}, "fermi_level_above_the_conduction_band_bottom_eV": {"300 K": [0.29, 0.3, 0.39, 0.89], "600 K": [0.31, 0.31, 0.4, 0.88], "900 K": [0.32, 0.33, 0.4, 0.86]}, "conductivity_mass_in_electron_masses": {"300 K": [0.18, 0.18, 0.21, 0.47], "600 K": [0.19, 0.2, 0.22, 0.48], "900 K": [0.22, 0.22, 0.24, 0.5]}, "seebeck_mass_in_electron_masses": {"300 K": [0.19, 0.19, 0.19, 0.47], "600 K": [0.19, 0.19, 0.21, 0.49], "900 K": [0.21, 0.22, 0.24, 0.47]}, "highest_power_factor_over_relaxation_time_1e10_W_per_m_K2_s": {"300 K": 1.8, "600 K": 6.0, "900 K": 11}, "doping_at_that_power_factor_per_cm3": {"300 K": 6e+20, "600 K": 6e+20, "900 K": 6e+20}, "seebeck_coefficient_at_that_power_factor_microvolt_per_K": {"300 K": -20, "600 K": -37, "900 K": -51}, "overlap_of_these_bands_eV": 0.43}, "ground_state": {"method": "r²SCAN+rVV10", "program": "dft", "energy_above_hull_meV_per_atom": 42, "magnetic_order": "none"}, "notes_on_the_results": {"notes": ["The bands are r²SCAN's, corrected by a fit to HSE06's own levels at 39 k-points. Near the edges the fit misses a point that is left out of it by about 7 meV, on average.", "The bands have an overlap of 0.43 eV, against an overlap of 0.42 eV in r²SCAN with spin–orbit coupling. A narrow gap or an overlap can change much with the method, and these results with it.", "Within 0.3 eV of their bottom, the conduction bands have minima at the zone-boundary point k = (1, 0, 0) (one valley). Here k is in the reciprocal axes of the conventional cell. Valleys with a barrier of under 15 meV between them count as one.", "If the real crystal has a gap, even HSE06 may leave it too narrow or closed, since the structure was relaxed without one, which can move the bonds that set it.", "The undoped crystal's own electrons and holes change the coefficient by 10 μV/K or more up to 10²⁰ per cm³ at 300 K, up to 10²⁰ at 600 K and up to 10²⁰ at 900 K, and the second set's often at heavier doping and lower temperature too. Those values, of which some even have their sign reversed, hang on the overlap, and on giving electrons and holes the same relaxation time.", "The undoped values hang on the overlap, and the coefficient above all on the assumption that electrons and holes have the same relaxation time. At 300, 600 and 900 K the two sets disagree even in its sign, so the bands alone don't settle it.", "The highest power factor is sought among the dopings of 10¹⁷ to 10²¹ per cm³ that give the coefficient the carriers' own sign, and leave the Fermi level within 0.5 eV of the overlap. At 300, 600 and 900 K its coefficient is under 100 μV/K in size, so the carriers' own conduction of heat would leave a poor thermoelectric.", "The remaining notes are on the crystal's structure and ground state.", "Spin–orbit coupling takes the ground state's density of states at the Fermi level from 0.02 to 0.04 per eV per atom."]}, "run_times": {"this_property": ["r²SCAN single point (8 atoms, 36 k-points): 9 s on 4 vCPUs (AMD EPYC).", "r²SCAN single point (8 atoms, 360 k-points): 14 s on 16 vCPUs (AMD EPYC).", "r²SCAN single point with band energies (8 atoms, 200 k-points, bands at 254 k-points): 13 s on 16 vCPUs (AMD EPYC).", "r²SCAN single point with band energies (8 atoms, 200 k-points, bands at 10 k-points): 20 s on 4 vCPUs (AMD EPYC).", "r²SCAN+SOC single point with band energies, 12 runs (8 atoms, 240 k-points): from 19 s (bands at 4 k-points) to 40 s (bands at 85 k-points) on 16 vCPUs (AMD EPYC), summing to 6.3 min.", "Gaussian-process model of a hybrid's correction to the bands, 3 runs: 2 s each on 4 vCPUs (AMD EPYC), summing to 6 s.", "HSE06+SOC single point with band energies, 2 runs (8 atoms, 25 k-points, light settings): 93 s (bands at 12 k-points) and 1.9 min (bands at 18 k-points) on 16 vCPUs (AMD EPYC).", "BoltzTraP2, band interpolation and Boltzmann transport (8 atoms, 6 bands, 653 irreducible k-points): 32 s on 4 vCPUs (AMD EPYC).", "BoltzTraP2, band interpolation and search for valleys (8 atoms, 6 bands, 653 irreducible k-points): 27 s on 4 vCPUs (AMD EPYC).", "Together these used 2.8 vCPU-hours."]}}